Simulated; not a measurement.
{"defect": "interstitial F", "place": "1.8 Å into the amorphous Al₂O₃ from interface 1, amorphous InGaZnO₄ under amorphous Al₂O₃", "stack": "amorphous Al₂O₃ on amorphous InGaZnO₄", "series": ["interstitial F in a stack of amorphous Al₂O₃ on amorphous InGaZnO₄, by its depth at interface 1, amorphous InGaZnO₄ under amorphous Al₂O₃"], "model": "The clean cell has 270 atoms and is 11.0 × 11.0 Å in the plane. It repeats 14 Å of amorphous InGaZnO₄ and 11 Å of amorphous Al₂O₃, with no vacuum. The periodic stack has 14 Å of amorphous InGaZnO₄ and 11 Å of amorphous Al₂O₃, with two abrupt interfaces and no hydrogen. Both glasses were melted and quenched together, with walls to keep their cations from mixing, on the learned potential NEP89, and then annealed on the learned potential PET-MAD, while a restraint kept the layers from polarising along the normal. This one was chosen from 8 that r²SCAN relaxed, by their energies, gaps, built-in fields and odd coordinations. r²SCAN aged it by keeping whichever of 630 local disturbances lowered it, and relaxed its atoms and its period at a fixed area. The disorder of so small a cell leaves a built-in field of about 0.4 V/nm in the amorphous InGaZnO₄, in r²SCAN. It is one model of many possible local structures.", "method": "Plane-wave PAW DFT in our DFT code, with waves that fade out about a cutoff of 510 eV and end at 561, the one k-point (¼, ¼, ¼) and 0.01 eV of Gaussian smearing. The meta-GGA r²SCAN and the screened hybrid HSE06 each relaxed all the atoms, at a fixed lattice. The learned potential PET-MAD, which knows no charge, relaxed 74 starts near this site and proposed 30 forms. Rough neutral single points, and then the relaxed states' orbitals, suggested which charges could be stable with the Fermi level between about 0.1 and 4.2 eV on HSE06's scale below. No charge past ±4 was tried, nor past ±2 in a cell that differs from the clean one only by an O atom or an added H. r²SCAN relaxed the likeliest forms, and some that were built by rule, with the charge +1, 0 or −1. In each charge that it held, it also relaxed any new form among the lowest two that another learned potential found from those forms and 32 or more distortions. That search had two rounds, whose starts and forms are counted together, repeats included. The second had more and other distortions, and handed up to twice as many forms to r²SCAN. HSE06 relaxed the lowest of them and further starts, with the charge +1, 0 or −1. Each charge's lowest state was then solved again, in every functional, with a free spin and a search for lower electronic states. A charge counts only if it stays at the defect. Its periodic images are removed by this study's own solution of Komsa and Pasquarello's model, with a Gaussian charge and a fitted dipole between layers of calculated permittivity, lined up at the far atoms. As a check, HSE06 relaxed each state again in a cell of twice the area, without that search. A layer's band edges are calculated apart, in the same functional on a k-mesh, and lined up by the potential at its inner atoms. They are the bulk material's, and lack a thin layer's confinement, though a monolayer's are those of the lone sheet. A crystal's have r²SCAN's shift from spin–orbit coupling, which nothing else has, and a glass's lie in the tails of its bands. No energy has vibrations or temperature.", "known_errors": "Against 10 measured levels of dangling bonds at Si and SiC under SiO₂, HSE06 was 0.58 eV off on average (28% of the gap). That failed our check, as it did no better between like cases than predicting no change. On Si its +1/0 levels were on average 0.31 eV too low (28%), and its 0/−1 levels 0.13 eV too high (12%). On SiC those of a C adatom over a second-layer C, which may not be the measured centre, were 2.01 eV too high (62%). Against 46 measured levels of main-group defects in bulk crystals, placed in the middle of such stacks' channels, HSE06 gave a value for 43, and was 0.13 eV off on average (7% of the gap). That missed our marks, but beat predicting no change between like cases. Against 24 measured levels of transition metals placed likewise, HSE06 was 0.18 eV off on average (13% of the gap). That passed our check. Against 9 measured levels in insulators, which are less surely assigned, HSE06 gave a value for 7, and was 0.54 eV off on average (8% of the insulator's calculated gap), mostly too low. That missed our marks, but beat predicting no change between like cases. Against 36 measured valence offsets at insulators, HSE06 was 0.73 eV off on average (36% of their size), mostly too low. That missed our marks, but beat predicting no change between like cases. HSE06's isotropic hyperfine couplings were a median of 22% from 9 measured ones. That missed our marks, but beat predicting no change between like cases. This stack's HSE06 barrier for holes from amorphous InGaZnO₄ into amorphous Al₂O₃, as a mean over its interfaces, is 1.21 eV (127%) under one laboratory's measurement, and has the opposite sign, so which side's band edge is the higher is probably wrong here. A 4×4 k-mesh moved r²SCAN's formation energies of seven defects by up to 0.03 eV (about 1%) in a stack on Si that is 12 Å wide, and a Si vacancy's by 0.18 eV (about 5%) in one of 11 Å. The search for forms had one round unless the method says two, and it can miss a lower one, above all in a glass. After one round, a harder search put some charge over 0.1 eV lower in r²SCAN in 18 of 70 random defects, by 0.55 eV on average (19% of those formation energies) and up to 1.3. After two, a third round did so in 8 of 50 others, by 0.47 eV on average (23% of those formation energies) and up to 1.0. A state with fewer than two unpaired electrons had our DFT code's light search for lower electronic states, and its standard one lowered none of 180 such states. In 139 defects, VASP's r²SCAN levels on the same structures differed by 0.02 eV on average (0.8% of the first layer's HSE06 gap).", "notes": ["In HSE06 these atoms have left their sites in the clean stack, by up to 1.7 Å: in charge +1 and 0, O122; in charge −1, O205. The energies and levels of such a charge include that rearrangement.", "In charge 0 the atoms ended in different forms in HSE06 and r²SCAN, so part of their difference is one of structure.", "In HSE06's charge +1 the stack's own anions have bonded to each other (O122–O220), which takes two holes. A level that makes such a bond may be the stack's own, and the search reaches it beside only some defects.", "The defect may have further levels in its own layer's wider gap, since a charge whose orbital lies in the bands of amorphous InGaZnO₄ can't be kept on it here.", "A level within about 1 eV of an edge of amorphous Al₂O₃ may be that of a carrier which the glass traps by itself, beside the defect.", "In HSE06 the valence band of amorphous Al₂O₃ reaches into the gap of amorphous InGaZnO₄, to 0.32 eV, so a level or a Fermi level under that lies in that band."], "conventions": "Edges, levels and orbitals count from each functional's own valence edge of amorphous InGaZnO₄, where that layer comes nearest to the defect. A formation energy has the Fermi level there, and exchanges atoms with F₂ molecules. Atoms keep their numbers in the clean stack. The near atoms' places count from the defect's centre, with z across the layers. Each is at its periodic image nearest that, so a bond may cross the cell's edge. An IAO charge is an atom's charge in our DFT code's intrinsic atomic orbitals. A distortion includes any shift of whole layers against each other, which so small a cell can exaggerate.", "band_edges_eV": {"HSE06": {"amorphous InGaZnO₄": {"valence": 0.0, "conduction": 2.62}, "amorphous Al₂O₃": {"valence": 0.32, "conduction": 5.76}}, "HISS": {"amorphous InGaZnO₄": {"valence": 0.0, "conduction": 3.55}, "amorphous Al₂O₃": {"valence": 0.26, "conduction": 6.76}}, "TASK": {"amorphous InGaZnO₄": {"valence": 0.0, "conduction": 2.47}, "amorphous Al₂O₃": {"valence": 0.22, "conduction": 6.34}}, "r²SCAN": {"amorphous InGaZnO₄": {"valence": 0.0, "conduction": 1.51}, "amorphous Al₂O₃": {"valence": 0.29, "conduction": 4.67}}}, "lowest held charges as the Fermi level rises through the gap of amorphous InGaZnO₄": {"HSE06": ["+1", "−1"], "HISS": ["+1", "−1"], "TASK": ["−1"], "r²SCAN": ["−1"]}, "charge_transition_levels": [{"charges": "+1/0", "eV": {"HSE06": 0.73, "HISS": 1.13, "TASK": -0.53}, "against amorphous InGaZnO₄": {"in the gap": ["HSE06", "HISS"], "under the valence edge": ["TASK"]}, "in_HSE06": {"both_charges_can_be_the_lowest": false, "mass_weighted_distortion_angstrom_root_u": 9.5, "note": "The two charges differ in their bonds, so the distortion and any relaxation energy include that rebonding, which may have a barrier.", "from the edges of amorphous InGaZnO₄, eV": {"over_valence": 0.73, "under_conduction": 1.9}, "from the edges of amorphous Al₂O₃, eV": {"over_valence": 0.4, "under_conduction": 5.03}, "eV in a cell of twice the area": 0.73}}, {"charges": "+1/−1", "eV": {"HSE06": 0.62, "HISS": 1.01, "TASK": -0.35}, "against amorphous InGaZnO₄": {"in the gap": ["HSE06", "HISS"], "under the valence edge": ["TASK"]}, "in_HSE06": {"both_charges_can_be_the_lowest": true, "mass_weighted_distortion_angstrom_root_u": 18.4, "note": "The two charges differ in their bonds, so the distortion and any relaxation energy include that rebonding, which may have a barrier.", "from the edges of amorphous InGaZnO₄, eV": {"over_valence": 0.62, "under_conduction": 2.0}, "from the edges of amorphous Al₂O₃, eV": {"over_valence": 0.3, "under_conduction": 5.14}, "eV in a cell of twice the area": 0.64}}, {"charges": "0/−1", "eV": {"HSE06": 0.51, "HISS": 0.9, "TASK": -0.18, "r²SCAN": -0.2}, "against amorphous InGaZnO₄": {"in the gap": ["HSE06", "HISS"], "under the valence edge": ["TASK", "r²SCAN"]}, "in_HSE06": {"both_charges_can_be_the_lowest": false, "mass_weighted_distortion_angstrom_root_u": 19.3, "note": "The two charges differ in their bonds, so the distortion and any relaxation energy include that rebonding, which may have a barrier.", "from the edges of amorphous InGaZnO₄, eV": {"over_valence": 0.51, "under_conduction": 2.11}, "from the edges of amorphous Al₂O₃, eV": {"over_valence": 0.19, "under_conduction": 5.25}, "at the fixed atoms of charge 0": {"vertical_level_eV": 3.13, "relaxation_energy_eV": 2.62}, "eV in a cell of twice the area": 0.54}}], "U = E(q+1) + E(q−1) − 2E(q), in eV, by q": {"0": {"HSE06": -0.22, "HISS": -0.23, "TASK": 0.35}}, "charge_states": [{"charge": "+1", "formation_energy_eV": {"HSE06": -1.28, "HISS": -1.83}, "in_HSE06": {"net_spin_moment_mu_B": 0, "atoms": [{"atom": "F271", "bonds_angstrom": {"Al183": 1.789, "Al178": 1.79}, "bond_angles_degrees": [127.7], "iao_charge": -0.49}, {"atom": "In25", "bonds_angstrom": {"O117": 2.11, "O106": 2.115, "O225": 2.132, "O229": 2.229}, "bond_angles_degrees": [86.2, 89.7, 106.4, 115.5, 125.9, 127.8], "iao_charge": 1.32, "iao_charge_in_the_clean_stack": 1.31}, {"atom": "O122", "bonds_angstrom": {"O220": 1.483, "Al183": 1.777, "Al146": 2.219}, "bond_angles_degrees": [76.9, 136.5, 145.5], "iao_charge": -0.44, "iao_charge_in_the_clean_stack": -0.9}, {"atom": "Al178", "bonds_angstrom": {"O264": 1.719, "O262": 1.726, "O101": 1.747, "F271": 1.79}, "bond_angles_degrees": [90.6, 93.7, 99.7, 109.0, 116.5, 132.8], "iao_charge": 1.39, "iao_charge_in_the_clean_stack": 1.35}], "new_bonds_angstrom": {"O122–Al146": 2.22, "O122–O220": 1.48, "Al178–F271": 1.79, "Al183–F271": 1.79}, "broken_bonds_angstrom": {"In25–O122": 3.05, "O122–Al178": 3.95}, "largest_move_of_a_host_atom_angstrom": {"within 5 Å": 1.75, "beyond": 0.18}, "included_correction_for_periodic_images_eV": 0.09, "near_atoms_angstrom": {"F271": [-0.09, -0.15, -0.02], "Al183": [0.4, 0.43, 1.6], "Al178": [-1.69, -0.76, -0.52], "O122": [1.77, -0.69, 1.38], "O205": [0.78, 2.07, 1.22], "O101": [-2.25, 0.88, -0.78], "In25": [2.23, 0.65, -1.32], "O106": [0.5, 1.58, -2.12], "O262": [-1.82, -1.85, 0.81], "O199": [-0.83, -0.14, 2.66], "O264": [-1.27, -1.44, -2.04], "O225": [2.18, -1.48, -1.26], "Ga11": [-1.34, 1.47, -2.34], "O220": [2.11, 0.02, 2.64], "O115": [0.87, -3.25, 0.39], "Al164": [-2.71, 2.19, 0.4], "Al146": [2.52, -2.46, 0.27], "O229": [3.34, 1.3, 0.5], "O117": [2.93, 0.56, -3.31]}}, "change of HSE06's formation energy in a cell of twice the area, eV": 0.0}, {"charge": "0", "formation_energy_eV": {"HSE06": -0.55, "HISS": -0.7, "r²SCAN": -0.94}, "in_HSE06": {"net_spin_moment_mu_B": 1, "atoms": [{"atom": "F271", "bonds_angstrom": {"Al178": 1.748, "Al183": 1.948}, "bond_angles_degrees": [129.8], "iao_charge": -0.49}, {"atom": "O122", "bonds_angstrom": {"Al183": 1.84, "Al146": 1.861}, "bond_angles_degrees": [164.9], "iao_charge": -0.48, "iao_charge_in_the_clean_stack": -0.9}, {"atom": "In25", "bonds_angstrom": {"O106": 2.112, "O225": 2.127, "O229": 2.176, "O117": 2.221}, "bond_angles_degrees": [84.7, 86.1, 108.3, 115.3, 124.9, 131.2], "iao_charge": 1.32, "iao_charge_in_the_clean_stack": 1.31}, {"atom": "In39", "bonds_angstrom": {"O218": 2.036, "O102": 2.055, "O70": 2.086, "O261": 2.212, "O117": 2.431}, "iao_charge": 1.24, "iao_charge_in_the_clean_stack": 1.25}, {"atom": "O72", "bonds_angstrom": {"Ga1": 1.839, "Ga2": 1.872, "In21": 2.429}, "bond_angles_degrees": [108.9, 116.4, 118.5], "iao_charge": -0.8, "iao_charge_in_the_clean_stack": -0.8}, {"atom": "Al178", "bonds_angstrom": {"O262": 1.724, "O264": 1.733, "O101": 1.744, "F271": 1.748}, "bond_angles_degrees": [93.3, 103.2, 103.3, 107.0, 112.7, 131.5], "iao_charge": 1.4, "iao_charge_in_the_clean_stack": 1.35}], "new_bonds_angstrom": {"In39–O117": 2.43, "O122–Al146": 1.86, "Al178–F271": 1.75, "Al183–F271": 1.95}, "broken_bonds_angstrom": {"In25–O122": 3.17, "In39–O72": 3.02, "O122–Al178": 3.54}, "largest_move_of_a_host_atom_angstrom": {"within 5 Å": 1.62, "beyond": 0.46}, "hirshfeld_spins": {"O122": 0.77}, "hyperfine_couplings_MHz": [{"atom": "O122", "isotope": "O-17", "isotropic": -55.9, "principal_values": [-318.1, 74.5, 75.9]}, {"atom": "F271", "isotope": "F-19", "isotropic": 122.1, "principal_values": [56.5, 57.2, 252.4]}, {"atom": "O220", "isotope": "O-17", "isotropic": -11.8, "principal_values": [-47.1, 5.7, 5.9]}, {"atom": "Al146", "isotope": "Al-27", "isotropic": -22.7, "principal_values": [-24.3, -24.2, -19.6]}], "localised_orbitals": [{"eV": 2.61, "spin": "down", "filling": 0.0, "share_on_the_near_atoms": 0.83, "largest_shares": {"O122": 0.74}}], "included_correction_for_periodic_images_eV": 0.0, "near_atoms_angstrom": {"F271": [0.0, 0.0, 0.0], "Al178": [-1.55, -0.67, -0.45], "Al183": [0.71, 0.42, 1.76], "O122": [1.58, -1.09, 1.16], "O101": [-2.25, 0.89, -0.78], "O205": [0.82, 2.1, 1.22], "In25": [2.18, 0.65, -1.42], "O262": [-1.86, -1.82, 0.8], "O264": [-1.23, -1.42, -1.98], "O199": [-0.76, -0.09, 2.62], "O106": [0.49, 1.61, -2.24], "O225": [2.13, -1.48, -1.45], "Ga11": [-1.37, 1.47, -2.36], "O115": [0.73, -3.29, 0.18], "Al146": [2.39, -2.4, 0.12], "O229": [3.21, 1.28, 0.4], "Al164": [-2.76, 2.18, 0.38], "O117": [2.88, 0.52, -3.52], "O70": [0.74, 1.16, -5.37], "O102": [2.46, -2.16, -4.7], "In39": [2.13, -0.37, -5.66], "Ga2": [2.71, -3.6, -5.9], "O218": [3.71, 0.56, -6.55], "O261": [1.21, -0.14, -7.66], "O72": [2.9, -2.64, -7.5], "Ga1": [4.59, -2.31, -8.14], "In21": [1.47, -3.34, -9.34]}}, "change of HSE06's formation energy in a cell of twice the area, eV": 0.0, "higher_forms_without_the_electronic_search": {"HSE06": [{"eV_higher": 0.05, "net_spin_moment_mu_B": 1, "new_bonds_angstrom": {"In21–O72": 2.39, "In25–F271": 2.24, "In39–O117": 2.44, "Zn44–O104": 2.24, "O122–Al146": 1.85, "Al178–O259": 1.83, "Al183–F271": 1.84}, "broken_bonds_angstrom": {"Ga12–O259": 2.49, "In25–O122": 3.02, "In39–O72": 3.05, "O122–Al178": 4.31}}]}}, {"charge": "−1", "formation_energy_eV": {"HSE06": -0.04, "HISS": 0.2, "r²SCAN": -1.14}, "in_HSE06": {"net_spin_moment_mu_B": 0, "atoms": [{"atom": "F271", "bonds_angstrom": {"Al154": 1.855, "Al171": 1.941}, "bond_angles_degrees": [99.5], "iao_charge": -0.49}, {"atom": "O82", "bonds_angstrom": {"Al172": 1.894, "Al171": 1.904, "Al153": 1.966, "Al176": 2.22}, "bond_angles_degrees": [84.8, 91.4, 92.6, 94.1, 98.5, 174.6], "iao_charge": -0.87, "iao_charge_in_the_clean_stack": -0.87}, {"atom": "Al149", "bonds_angstrom": {"O105": 1.728, "O134": 1.749, "O204": 1.757, "O130": 1.76}, "bond_angles_degrees": [93.2, 101.3, 110.9, 111.3, 115.7, 123.0], "iao_charge": 1.3, "iao_charge_in_the_clean_stack": 1.29}, {"atom": "O98", "bonds_angstrom": {"Al157": 1.826, "Al192": 1.847, "Al174": 1.905, "Al182": 2.154}, "bond_angles_degrees": [88.8, 89.7, 94.9, 104.6, 105.2, 155.8], "iao_charge": -0.89, "iao_charge_in_the_clean_stack": -0.89}, {"atom": "Al154", "bonds_angstrom": {"O205": 1.736, "O215": 1.788, "O79": 1.811, "F271": 1.855, "O210": 1.998}, "iao_charge": 1.35, "iao_charge_in_the_clean_stack": 1.32}, {"atom": "Al145", "bonds_angstrom": {"O205": 1.81, "O137": 1.821, "O71": 1.858, "O199": 1.874, "O219": 1.888}, "iao_charge": 1.33, "iao_charge_in_the_clean_stack": 1.31}, {"atom": "O211", "bonds_angstrom": {"Al141": 1.777, "Al184": 1.866, "Al190": 1.932}, "bond_angles_degrees": [94.1, 101.1, 125.3], "iao_charge": -0.9, "iao_charge_in_the_clean_stack": -0.89}, {"atom": "Al171", "bonds_angstrom": {"O229": 1.865, "O210": 1.878, "O134": 1.889, "O82": 1.904, "O228": 1.912, "F271": 1.941}, "iao_charge": 1.26, "iao_charge_in_the_clean_stack": 1.25}], "new_bonds_angstrom": {"O82–Al176": 2.22, "Al145–O205": 1.81, "Al154–F271": 1.86, "Al171–F271": 1.94, "Al190–O211": 1.93}, "broken_bonds_angstrom": {"O82–Al149": 2.65, "O98–Al154": 2.6, "Al145–O211": 3.06, "Al171–O205": 3.71, "Al176–O228": 2.5}, "largest_move_of_a_host_atom_angstrom": {"within 5 Å": 1.61, "beyond": 0.59}, "included_correction_for_periodic_images_eV": 0.06, "near_atoms_angstrom": {"O122": [0.51, -0.22, 0.17], "Al178": [-1.12, -0.65, -0.37], "Al183": [0.51, 0.34, 1.83], "O101": [-1.96, 0.9, -0.61], "In25": [2.03, 0.49, -1.23], "F271": [0.87, 2.42, 0.31], "O264": [-1.02, -1.35, -1.98], "O262": [-1.8, -1.85, 0.69], "O199": [-0.83, -0.5, 2.58], "O106": [0.58, 1.67, -2.28], "O205": [-0.29, 1.79, 2.31], "Ga11": [-1.29, 1.54, -2.27], "O225": [2.22, -1.63, -1.39], "O115": [0.89, -3.27, 0.36], "Al164": [-2.67, 2.12, 0.56], "O229": [3.27, 1.36, 0.26], "Al157": [-0.81, -3.36, 0.89], "Al146": [2.55, -2.62, 0.08], "Al154": [0.03, 3.37, 1.67], "Al145": [-1.63, 1.04, 3.28], "O137": [-3.0, 1.24, 2.1], "O215": [-1.52, 3.49, 0.78], "Al171": [2.67, 3.11, 0.51], "O134": [2.35, 3.44, -1.32], "O228": [2.68, 2.77, 2.39], "O210": [1.6, 4.5, 1.18], "O219": [-1.77, -0.11, 4.77], "Al192": [-1.38, 5.01, -0.2], "Al182": [1.27, -5.07, 0.15], "Al184": [-4.73, 0.46, 2.27], "O71": [-1.27, 2.29, 4.61], "O98": [-0.59, -5.14, 1.24], "O79": [0.12, 4.2, 3.28], "Al172": [5.13, 1.96, 0.11], "O204": [4.89, 2.12, -1.7], "Al149": [3.86, 3.46, -2.19], "Al174": [-0.12, -4.89, 3.06], "O82": [4.47, 3.72, 0.38], "O211": [-4.47, 0.28, 4.11], "Al141": [-3.57, -1.03, 4.89], "O130": [3.75, 3.18, -3.92], "Al153": [-4.73, 4.48, 0.13], "Al190": [4.8, -0.38, 4.66], "Al176": [4.98, 3.75, 2.54], "O105": [4.45, 5.07, -2.39]}}, "change of HSE06's formation energy in a cell of twice the area, eV": 0.03, "higher_forms_without_the_electronic_search": {"HSE06": [{"eV_higher": 0.07, "net_spin_moment_mu_B": 0, "new_bonds_angstrom": {"Ga14–O115": 1.94, "In21–O72": 2.39, "In25–O134": 2.4, "In37–O218": 2.44, "In39–O117": 2.21, "O98–Al182": 1.99, "O122–Al146": 1.85, "O122–Al157": 1.76, "Al178–F271": 1.77, "Al183–F271": 2.09}, "broken_bonds_angstrom": {"Ga14–O138": 2.89, "In22–O65": 3.06, "In25–O122": 3.47, "In31–O117": 2.58, "In37–O100": 2.92, "In39–O72": 3.24, "O98–Al157": 3.12, "O122–Al178": 3.52, "Al157–O260": 3.48}}], "r²SCAN": [{"eV_higher": 0.07, "net_spin_moment_mu_B": 0, "new_bonds_angstrom": {"Ga14–O115": 1.95, "In25–O134": 2.38, "In39–O117": 2.29, "O98–Al182": 2.0, "O122–Al146": 1.85, "O122–Al157": 1.76, "Al178–F271": 1.78, "Al183–F271": 2.1}, "broken_bonds_angstrom": {"Ga14–O138": 2.81, "In25–O122": 3.45, "In39–O72": 3.11, "O98–Al157": 3.1, "O122–Al178": 3.5, "Al157–O260": 3.46}}, {"eV_higher": 0.66, "net_spin_moment_mu_B": 0, "new_bonds_angstrom": {"In39–O117": 2.48, "O139–Al141": 2.13, "Al145–O205": 1.81, "Al147–O199": 1.84, "Al154–F271": 1.85, "Al171–F271": 2.09, "Al183–O229": 1.98, "Al183–F271": 2.03, "Al187–O249": 1.92, "Al190–O211": 1.94}, "broken_bonds_angstrom": {"In39–O72": 3.0, "O97–Al187": 2.52, "O98–Al154": 2.69, "Al141–O219": 2.96, "Al145–O211": 3.05, "Al159–O249": 2.45, "Al171–O205": 3.73, "Al172–O229": 2.55, "Al176–O228": 2.98, "Al183–O199": 3.43, "Al188–O229": 2.58}}, {"eV_higher": 0.85, "net_spin_moment_mu_B": 0, "new_bonds_angstrom": {"In39–O117": 2.17, "O122–Al146": 1.8, "Al178–F271": 1.74, "Al183–F271": 1.95}, "broken_bonds_angstrom": {"In22–O65": 2.74, "In25–O117": 2.98, "In39–O72": 3.08, "O122–Al178": 3.53}}, {"eV_higher": 0.9, "net_spin_moment_mu_B": 0, "new_bonds_angstrom": {"In25–F271": 2.3, "In39–O117": 2.16, "Zn44–O104": 2.23, "O122–Al146": 1.79, "Al178–O259": 1.84, "Al183–F271": 1.91}, "broken_bonds_angstrom": {"Ga12–O259": 2.55, "In22–O65": 2.74, "In25–O117": 3.17, "In39–O72": 3.05, "O122–Al178": 4.23}}, {"eV_higher": 1.05, "net_spin_moment_mu_B": 0, "new_bonds_angstrom": {"O122–Al146": 1.8, "Al178–F271": 1.73, "Al183–F271": 1.92}, "broken_bonds_angstrom": {"O122–Al178": 3.5}}, {"eV_higher": 1.29, "net_spin_moment_mu_B": 0, "new_bonds_angstrom": {"Al145–O205": 1.83, "Al154–F271": 1.86, "Al164–O205": 1.87, "Al183–F271": 1.73, "Al190–O211": 1.91}, "broken_bonds_angstrom": {"Al145–O211": 2.91, "Al171–O205": 4.9, "Al183–O205": 3.48}}, {"eV_higher": 1.58, "net_spin_moment_mu_B": 0, "new_bonds_angstrom": {"Al164–F271": 1.91, "Al178–F271": 1.92, "Al183–F271": 1.9}}]}}], "charges_tried_and_not_held": {"r²SCAN": {"+1": "a hole lay in the stack's own filled states, wholly or in part"}}, "agreement_of_the_functionals": {"formation_energies_of_one_sign": "2 of 3"}, "run_times": ["r²SCAN relaxation in our DFT code (270 atoms): 71 s on 16 vCPUs (AMD EPYC).", "search of the defect's forms with the learned potential PET-MAD, 2 runs (271 atoms): 389 to 481 s each on 16 vCPUs (AMD EPYC, Intel Xeon).", "r²SCAN single point with a search for lower states in our DFT code (270 atoms): 135 s on 16 vCPUs (AMD EPYC).", "r²SCAN rough single points on the proposed forms in our DFT code, 8 runs (271 atoms): 140 to 315 s each on 16 vCPUs (AMD EPYC 9755, Intel Xeon 6975P-C, Intel Xeon Platinum 8488C).", "r²SCAN relaxation in our DFT code, 21 runs (270 to 271 atoms): 13 to 35 s each on one H100.", "relaxations with a learned potential, and not DFT, 3 runs (271 atoms): 11 to 25 s each on one shared H100.", "r²SCAN single point with a search for lower states in our DFT code, 2 runs (271 atoms): 13 to 20 s each on one H100.", "HSE06 relaxation in our DFT code (270 atoms): 19 s on one H200.", "HSE06 single point with a search for lower states in our DFT code (270 atoms): 35 s on one H200.", "HSE06 relaxation in our DFT code, 8 runs (271 to 541 atoms): 21 to 129 s each on one H100.", "HSE06 single point with a search for lower states in our DFT code, 4 runs (271 atoms): 37 to 73 s each on one H100.", "HISS single point with a search for lower states in our DFT code, 4 runs (270 to 271 atoms): 52 to 78 s each on one H100.", "TASK single point with a search for lower states in our DFT code, 3 runs (271 atoms): 13 to 17 s each on one H100.", "TASK single point with a search for lower states in our DFT code (270 atoms): 129 s on 16 vCPUs (AMD EPYC).", "HSE06 relaxation in our DFT code (540 atoms): 555 s on 60 vCPUs (Intel Xeon)."]}